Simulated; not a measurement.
{"formula": "CsK3Zn2H8", "space_group": "P-3m1", "property": "band gap", "method": {"name": "HSE06, without phonons or spin–orbit coupling, but for the values that name the coupling", "program": "dft", "known_error": "In our tests on 150 semiconductors to which it gave 1 to 4 eV, HSE06 missed the measured gap by 0.3 eV on average, and was up to about 1 eV too narrow in ionic ones."}, "values": {"band_gap_eV": 3.81, "gap_type": "direct", "valence_top_at": "Γ", "conduction_bottom_at": "Γ", "least_direct_gap_eV": 3.81, "band_gap_with_spin_orbit_eV": 3.81}, "structure": {"cell": {"a": 5.719, "c": 9.799}, "sites": [["Cs", "1a", 0, 0, 0], ["K", "1b", 0, 0, 0.5], ["K", "2d", "1/3", "2/3", 0.2842], ["Zn", "2d", "1/3", "2/3", 0.7039], ["H", "2d", "1/3", "2/3", 0.5382], ["H", "6i", 0.1766, 0.8234, 0.7559]], "relaxed_in": "r²SCAN", "starting_structure": "a calculated one from the Alexandria database"}, "ground_state": {"method": "r²SCAN", "program": "dft", "energy_above_hull_meV_per_atom": 59, "band_gap_eV": 3.16, "magnetic_order": "none"}, "notes_on_the_results": {"notes": ["Spin–orbit coupling doesn't change the gap in r²SCAN on this structure, and so is taken not to change HSE06's."]}, "run_times": {"this_property": ["HSE06 single point with band energies (14 atoms, 36 k-points, bands at 3 k-points): 16 s on 16 vCPUs (Intel Xeon).", "r²SCAN+SOC single point with band energies (14 atoms, 36 k-points, with a search for the band edges over many further k-points): 10 s on 16 vCPUs (Intel Xeon).", "Together these used 6.9 vCPU-minutes.", "Of these, the runs added for a study of the band edges with spin–orbit coupling (methods run: r²SCAN+SOC) used 2.7 vCPU-minutes.", "A calculation may also rest on runs that weren't added for it."]}}